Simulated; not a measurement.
{"formula": "Cs3U2NpSe6", "space_group": "C2/m", "property": "Bader charges", "method": {"name": "r²SCAN+rVV10, with Bader's analysis of the density", "program": "our DFT code", "known_error": "In our tests on over 100 crystals, our DFT code's and VASP's mean charges of an element differed by 0.01 e in the median, and by about 0.3 e at most, in perchlorates, where our DFT code's match a calculation with all the electrons."}, "notes": ["A Bader charge is not an oxidation state: in a salt it's usually smaller, and in an alloy it also counts how the atoms share the space.", "Our own script averages the atoms' charges, and gives any maximum of the density on a bond between two like atoms of a non-metal or metalloid to those atoms.", "Electrons between the atoms, as in an electride, count as an atom's unless the density has a maximum there.", "The values leave out spin–orbit coupling.", "The remaining notes are on the crystal's structure and ground state.", "A partly filled 5f shell has several states in r²SCAN, and a calculation can end in one that is up to 0.1 eV per atom above the lowest, with another gap and another ranking of the magnetic orders.", "The ground state's moments on uranium and neptunium are the spins alone, without the orbital moments that spin–orbit coupling brings. The real moments on uranium and neptunium, and their order, may be quite different, or they may vanish.", "r²SCAN puts the filled 5f levels of uranium and neptunium too high and the empty ones too low, which can close a gap, and then makes its magnetic order unreliable.", "r²SCAN+rVV10 can give a metal moments that are too large, or that the real one lacks, and can choose the wrong order."], "caution": "The crystal's structure or ground state is in some doubt; see the notes after the results.", "structure": {"cell": {"a": 7.508, "b": 13.015, "c": 8.695, "beta": 106.7}, "sites": [["Cs", "2a", 0, 0, 0], ["Cs", "4g", 0, 0.3338, 0], ["U", "4h", 0, 0.1668, 0.5], ["Np", "2d", 0, 0.5, 0.5], ["Se", "4i", 0.2298, 0, 0.6907], ["Se", "8j", 0.2308, 0.3334, 0.6906]], "relaxed_in": "r²SCAN+rVV10", "starting_structure": "a calculated one from the Alexandria database"}, "values": {"mean_charges_e": {"Cs": 0.77, "U": 1.84, "Np": 1.79, "Se": -1.29}, "mean_basin_volumes_Å3": {"Cs": 38.0, "U": 23.1, "Np": 22.8, "Se": 37.3}}, "ground_state": {"method": "r²SCAN+rVV10", "program": "our DFT code", "energy_above_hull_meV_per_atom": 0, "magnetic_order": "ferromagnetic", "kind_of_order_is_decided_in_this_method": false}, "notes_on_the_results": {"notes": ["The remaining notes are on the crystal's structure and ground state.", "The magnetic order is undecided, since the states that were compared may fill their orbitals differently.", "The ground state's bands, in r²SCAN+rVV10, touch or overlap only slightly, and that functional can close a real gap.", "Spin–orbit coupling takes the ground state's density of states at the Fermi level from 0.09 to 0.00 per eV per atom."]}, "run_times": {"this_property": ["Our DFT code, r²SCAN+rVV10 single point with Bader charges (12 atoms, 245 k-points, spin-polarised): 14 min on 16 vCPUs (AMD EPYC)."]}}